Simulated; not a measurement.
{"formula": "Rb2Sr(SeO4)2", "space_group": "R-3m", "property": "elastic stiffness", "method": {"name": "r²SCAN, from the stresses under strains of about 1% with the atoms relaxed, at 0 K", "program": "dft", "known_error": "In our tests of r²SCAN on semiconductors and insulators without moments, the bulk modulus was typically 6% from the measured one (167 crystals), and the shear modulus 4%, mostly too high (57)."}, "notes": ["The constants are the independent ones, in Voigt's notation, with x along a and y in the plane of a and b.", "The first three moduli are a polycrystal's, as Hill's means of Reuss's and Voigt's bounds, and they give the sound speeds and the Debye temperature. The hydrostatic bulk modulus is a single crystal's, in the limit of zero pressure. The minimum conductivity is Cahill's estimate of what vibrations alone would carry in the same solid fully disordered, at high temperature, and isn't the crystal's.", "An elastically stable crystal can still have unstable vibrations.", "The remaining notes are on the crystal's structure and ground state.", "The gap in r²SCAN is typically 20 to 30% too narrow, by our tests."], "structure": {"cell": {"a": 5.756, "c": 22.013}, "sites": [["Rb", "6c", 0, 0, 0.1985], ["Sr", "3a", 0, 0, 0], ["Se", "6c", 0, 0, 0.3974], ["O", "6c", 0, 0, 0.323], ["O", "18h", 0.1564, 0.8436, 0.5778]], "relaxed_in": "r²SCAN", "starting_structure": "a calculated one from the Materials Cloud three-dimensional crystals database, as copied in the data set Massive Atomic Diversity"}, "values": {"bulk_modulus_GPa": 41.9, "shear_modulus_GPa": 19.6, "young_modulus_GPa": 50.9, "poisson_ratio": 0.3, "elastically_stable": true, "elastic_constants_GPa": {"C11": 66.5, "C12": 35.1, "C13": 24.6, "C33": 74.9, "C44": 21.9, "C14": -2.4}, "density_g_per_cm3": 4.29, "hydrostatic_bulk_modulus_GPa": 41.9, "bulk_modulus_bounds_GPa": [41.9, 41.9], "shear_modulus_bounds_GPa": [19.1, 20.1], "universal_anisotropy_index": 0.26, "bulk_over_shear_modulus": 2.13, "young_moduli_along_x_y_z_GPa": [45.4, 45.4, 63.0], "linear_compressibilities_along_x_y_z_per_TPa": [7.86, 7.86, 8.19], "longitudinal_sound_speed_km_per_s": 3.98, "transverse_sound_speed_km_per_s": 2.14, "mean_sound_speed_km_per_s": 2.39, "debye_temperature_K": 281, "minimum_lattice_thermal_conductivity_W_per_m_K": 0.72}, "ground_state": {"method": "r²SCAN", "program": "dft", "energy_above_hull_meV_per_atom": 0, "magnetic_order": "none"}, "run_times": {"this_property": ["r²SCAN relaxation in a fixed cell for the elastic constants, 4 runs (13 atoms, 108 k-points): from 12 s to 18 s (both of those: 5 steps) on 16 vCPUs (AMD EPYC), summing to 61 s.", "r²SCAN relaxation in a fixed cell for the elastic constants (13 atoms, 108 k-points, 1 step): 13 s on 4 vCPUs (AMD EPYC).", "Together these used 17 vCPU-minutes."]}}